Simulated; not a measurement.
{"material": "ZrO2 with La on 6.25% of the cation sites, Al on 6.25% of the cation sites and compensating vacancies on 3.12% of the O sites, stress-free", "wanted": "its permittivity, stiffness and piezoelectric constants", "series": ["Fluorite oxides with 2 La on cation sites, 2 Al on cation sites and 2 anion vacancies, in a cell of 32 formula units, stress-free: the host changes", "ZrO2 with n La on cation sites, n Al on cation sites and n anion vacancies, in a cell of 32 formula units, stress-free: the number n changes", "ZrO2 with 2 La on cation sites, 2 X on cation sites and 2 anion vacancies, in a cell of 32 formula units, stress-free: the element X changes"], "method": "Plane-wave PAW DFT in our DFT code, at 0 K, in a neutral periodic cell of 32 formula units, Zr28La2Al2O62, with a smooth cutoff centred at 570 eV (510 in HSE06). Structures were searched with the learned potential PET-MAD, and relaxed on the forces of r²SCAN+rVV10. The cations are in one fixed quasi-random arrangement. Vacancies and guest anions are on the lowest sites that a search of each stress-free phase found. The search for the tetragonal phase leans against forms in which Hf and Zr lose their eighth bond, so such a form can lie lower. The cell's edges are relaxed and its angles held, but for the monoclinic one. Values in r²SCAN, PBEsol, LDA and HSE06 are each relaxed again in that functional, on its own lattice. Gaps are between the last filled and the first empty level on four k-points that include Γ, after a search for lower electronic states. Optical permittivities and Born charges are by perturbation theory, on k-points that our DFT code refines. The ions' harmonic response, the stiffness and the Berry phases are by finite differences on the k-point (¼, ¼, ¼), and in HSE06 on those four points.", "definitions": "Permittivities are relative and at fixed strain, stiffnesses are at fixed field, and piezoelectric constants are the proper ones. All are those of one domain, with no part from moving walls, hopping defects or a change of phase. Axes 1, 2 and 3 are x, y and z, which lie along or near each cell's a, b and c. In the polar phase a is the long axis, and c points along the polarisation as counted from the fluorite structure. The tetragonal phase has a cell like the fluorite's, and its fourfold axis is that of its largest shift, which is usually a. d33f is along c, with the plane across it clamped. A mean is a third of the trace. The effective polar frequency is that at which one vibration with all the Born charges' strength would give the ions' part of the permittivity. The shifts are means along axis 3, for a field or a strain along it, and linearity is tested only there. Coordinations are Hoppe's effective ones.", "known_errors": ["Mean errors of r²SCAN+rVV10 against measurements at room temperature, with marks that were set beforehand: monoclinic and polar fluorites' static permittivity, 17% on 4 values (mark 25%); bulk yttria-stabilised zirconia's static permittivity, 21% on 4 values (mark 20%) and 44% on 1 change with doping, which misses; doped tetragonal and cubic films' static permittivity, 41% on 6 values (mark 25%), which misses; yttria-stabilised zirconia's optical permittivity, 9% on 1 value (mark 10%).", "For HfO2 and its alloys alone, the sizes were off by these amounts: static permittivity −31 to +145% (8 values).", "For ZrO2 and its alloys alone, the sizes were off by these amounts: static permittivity −11 to +27% (6 values); optical permittivity +9% (1 value).", "Laboratories differ by up to about half on these permittivities. Stiffnesses, piezoelectric constants, strained films and uncompensated vacancies weren't checked against measurements.", "Against denser k-meshes, in one or two doped cells, the semilocal permittivities, stiffnesses and e33 moved by 0.2% at most, and the shears' e by under 2%, but the one k-point splits tetragonal HfO2's two equal principal values by up to 6%.", "In 16 polar cells VASP, along our DFT code's patterns of shifts, differed on average by 2.9% in the ions' part of ε33, 3.7% in e33 and 0.6% in C33.", "In 3 doped hafnias, the standard deviation between two or three quasi-random arrangements was 0 to 2% in the monoclinic phase's mean static permittivity, 1 to 5% in the polar one's, 18 to 39% in the tetragonal one's and 7 to 43% in e33.", "In 5 doped zirconias, the standard deviation between two or three quasi-random arrangements was 0 to 1% in the monoclinic phase's mean static permittivity, 1 to 10% in the polar one's, 2 to 7% in the tetragonal one's and 3 to 32% in e33."], "doubts": ["Some of these results are doubtful; see the notes after them."], "phases": {"polar orthorhombic (Pca2₁)": {"mean_static_permittivity": {"r²SCAN+rVV10": 32.9, "r²SCAN": 35.1, "PBEsol": 35.6, "HSE06": 34.4}, "static_permittivity_11_22_33": {"r²SCAN+rVV10": [21.8, 30.6, 46.3], "r²SCAN": [22.4, 32.2, 50.8], "PBEsol": [23.3, 32.5, 50.9], "HSE06": [21.9, 31.1, 50.4]}, "mean_optical_permittivity": {"r²SCAN+rVV10": 4.85, "r²SCAN": 4.82, "PBEsol": 5.29, "HSE06": 4.5}, "e33_C_per_m2": {"r²SCAN+rVV10": -1.59, "r²SCAN": -1.39, "PBEsol": -1.5, "HSE06": -1.15}, "e31_C_per_m2": {"r²SCAN+rVV10": 0.27, "r²SCAN": 0.22, "PBEsol": 0.8, "HSE06": 0.34}, "e32_C_per_m2": {"r²SCAN+rVV10": -2.31, "r²SCAN": -2.64, "PBEsol": -2.31, "HSE06": -2.66}, "e15_C_per_m2": {"r²SCAN+rVV10": 0.1, "r²SCAN": 0.02, "PBEsol": 0.17, "HSE06": 0.0}, "e24_C_per_m2": {"r²SCAN+rVV10": 1.12, "r²SCAN": 1.12, "PBEsol": 1.19, "HSE06": 1.01}, "d33_pm_per_V": {"r²SCAN+rVV10": -3.2, "r²SCAN": -2.0, "PBEsol": -3.4, "HSE06": -1.0}, "d31_pm_per_V": {"r²SCAN+rVV10": 5.3, "r²SCAN": 5.8, "PBEsol": 7.9, "HSE06": 6.4}, "d32_pm_per_V": {"r²SCAN+rVV10": -7.7, "r²SCAN": -9.5, "PBEsol": -9.1, "HSE06": -9.7}, "d15_pm_per_V": {"r²SCAN+rVV10": 2.4, "r²SCAN": 0.9, "PBEsol": 4.3, "HSE06": 0.4}, "d24_pm_per_V": {"r²SCAN+rVV10": 19.7, "r²SCAN": 20.7, "PBEsol": 23.0, "HSE06": 18.3}, "d33f_pm_per_V": {"r²SCAN+rVV10": -4.23, "r²SCAN": -3.52, "PBEsol": -4.15, "HSE06": -2.63}, "C11_C22_C33_GPa": {"r²SCAN+rVV10": [293, 335, 365], "r²SCAN": [274, 327, 362], "PBEsol": [280, 320, 353], "HSE06": [266, 335, 372]}, "C23_C13_C12_GPa": {"r²SCAN+rVV10": [123, 108, 117], "r²SCAN": [121, 100, 110], "PBEsol": [119, 108, 115], "HSE06": [122, 93, 107]}, "C44_C55_C66_GPa": {"r²SCAN+rVV10": [60, 52, 80], "r²SCAN": [58, 46, 76], "PBEsol": [56, 48, 75], "HSE06": [60, 43, 76]}, "Hill_bulk_and_shear_moduli_GPa": {"r²SCAN+rVV10": [185, 77], "r²SCAN": [177, 73], "PBEsol": [179, 72], "HSE06": [175, 73]}, "gap_eV": {"r²SCAN+rVV10": 4.09, "r²SCAN": 4.16, "PBEsol": 3.65, "HSE06": 5.32}, "lattice_constants_A": {"r²SCAN+rVV10": [5.276, 5.097, 5.124], "r²SCAN": [5.296, 5.11, 5.136], "PBEsol": [5.259, 5.085, 5.113], "HSE06": [5.281, 5.095, 5.12]}, "no_value": {"LDA": "It relaxed to a structure nearer to the tetragonal phase. It ended 0.24 Å rms from the pure tetragonal phase, with 0 atoms over 0.7 Å from its sites, and 15% of the way to the polar phase."}, "what_explains_them_in_r²SCAN+rVV10": {"volume_per_cation_site_A3": 34.45, "density_g_per_cm3": 5.842, "by_element": {"La": {"coordination": 7.0, "bond_A": 2.406, "bader_charge_e": 2.14, "mean_born_charge_e": 4.25, "shift_against_O_pm_per_MV_per_cm": 8.71, "shift_against_O_pm_per_percent_of_strain": -1.71}, "Zr": {"coordination": 6.4, "bond_A": 2.137, "bader_charge_e": 2.68, "mean_born_charge_e": 5.29, "shift_against_O_pm_per_MV_per_cm": 10.05, "shift_against_O_pm_per_percent_of_strain": -1.15}, "Al": {"coordination": 4.7, "bond_A": 1.868, "bader_charge_e": 2.58, "mean_born_charge_e": 3.22, "shift_against_O_pm_per_MV_per_cm": 5.32, "shift_against_O_pm_per_percent_of_strain": 0.02}, "O": {"coordination": 3.1, "bond_A": 2.117, "bader_charge_e": -1.36, "mean_born_charge_e": -2.63}}, "largest_shear_stress_that_the_held_shape_leaves_GPa": 1.5, "anions'_mean_polar_shift_A": 0.211, "vacancies'_and_guest_anions'_sites": [{"what": "anion vacancy", "bonded_sites": ["Al", "Zr", "Zr"], "nearest_dopant_A": 2.1, "nearest_vacancy_A": 2.8}, {"what": "anion vacancy", "bonded_sites": ["Al", "Zr", "Zr"], "nearest_dopant_A": 2.2, "nearest_vacancy_A": 2.8}], "effective_polar_frequency_per_cm": 249, "ions'_part_of_the_permittivity_33": {"linear": 41.4, "between fields of ±1 MV/cm": 193.3}, "with_the_ions_clamped": {"e33_C_per_m2": 0.49, "C33_GPa": 423}, "ions'_part_of_e33_C_per_m2": {"linear": -2.08, "between strains of ±0.5%": -2.08}}}, "tetragonal (P4₂/nmc)": {"mean_static_permittivity": {"r²SCAN+rVV10": 27.7, "r²SCAN": 28.6, "PBEsol": 29.4, "LDA": 27.7, "HSE06": 27.6}, "static_permittivity's_principal_values": {"r²SCAN+rVV10": [24.0, 28.9, 30.3], "r²SCAN": [24.5, 30.1, 31.1], "PBEsol": [25.3, 30.7, 32.1], "LDA": [23.9, 29.0, 30.3], "HSE06": [23.8, 29.1, 29.9]}, "mean_optical_permittivity": {"r²SCAN+rVV10": 4.93, "r²SCAN": 4.91, "PBEsol": 5.38, "LDA": 5.36, "HSE06": 4.57}, "Hill_bulk_and_shear_moduli_GPa": {"r²SCAN+rVV10": [201, 76]}, "gap_eV": {"r²SCAN+rVV10": 4.26, "r²SCAN": 4.27, "PBEsol": 3.79, "LDA": 3.82, "HSE06": 5.42}, "lattice_constants_A": {"r²SCAN+rVV10": [5.177, 5.114, 5.121], "r²SCAN": [5.196, 5.125, 5.132], "PBEsol": [5.161, 5.103, 5.108], "LDA": [5.115, 5.065, 5.07], "HSE06": [5.18, 5.109, 5.116]}, "share_of_Hf_and_Zr_with_eight_bonds_of_those_that_vacancies_allow": {"r²SCAN+rVV10": 0.38, "r²SCAN": 0.33, "PBEsol": 0.38, "LDA": 0.43, "HSE06": 0.33}, "what_explains_them_in_r²SCAN+rVV10": {"volume_per_cation_site_A3": 33.9, "density_g_per_cm3": 5.937, "by_element": {"La": {"coordination": 7.5, "bond_A": 2.464, "bader_charge_e": 2.16, "mean_born_charge_e": 4.27, "shift_against_O_pm_per_MV_per_cm": 0.96}, "Zr": {"coordination": 6.6, "bond_A": 2.144, "bader_charge_e": 2.69, "mean_born_charge_e": 5.34, "shift_against_O_pm_per_MV_per_cm": 0.96}, "Al": {"coordination": 4.0, "bond_A": 1.8, "bader_charge_e": 2.58, "mean_born_charge_e": 3.1, "shift_against_O_pm_per_MV_per_cm": 0.63}, "O": {"coordination": 3.1, "bond_A": 2.117, "bader_charge_e": -1.37, "mean_born_charge_e": -2.65}}, "largest_shear_stress_that_the_held_shape_leaves_GPa": 0.9, "anions'_mean_tetragonal_shift_along_a_b_c_A": [0.22, 0.13, 0.03], "vacancies'_and_guest_anions'_sites": [{"what": "anion vacancy", "bonded_sites": ["La", "Zr", "Zr", "Zr"], "nearest_dopant_A": 2.1, "nearest_vacancy_A": 5.7}, {"what": "anion vacancy", "bonded_sites": ["Zr", "Zr", "Zr", "Zr"], "nearest_dopant_A": 4.0, "nearest_vacancy_A": 5.7}], "effective_polar_frequency_per_cm": 278, "ions'_part_of_the_permittivity_33": {"linear": 23.6, "between fields of ±1 MV/cm": 23.7}}}, "monoclinic (P2₁/c)": {"mean_static_permittivity": {"r²SCAN+rVV10": 20.3, "r²SCAN": 20.9, "PBEsol": 21.3, "LDA": 19.9, "HSE06": 19.8}, "static_permittivity's_principal_values": {"r²SCAN+rVV10": [17.5, 20.9, 22.6], "r²SCAN": [18.0, 21.3, 23.4], "PBEsol": [18.4, 21.6, 24.0], "LDA": [17.2, 20.4, 22.2], "HSE06": [17.2, 20.1, 22.0]}, "mean_optical_permittivity": {"r²SCAN+rVV10": 4.76, "r²SCAN": 4.71, "PBEsol": 5.15, "LDA": 5.16, "HSE06": 4.38}, "Hill_bulk_and_shear_moduli_GPa": {"r²SCAN+rVV10": [151, 84]}, "gap_eV": {"r²SCAN+rVV10": 4.08, "r²SCAN": 4.07, "PBEsol": 3.59, "LDA": 3.61, "HSE06": 5.18}, "lattice_constants_A": {"r²SCAN+rVV10": [5.261, 5.15, 5.23], "r²SCAN": [5.301, 5.178, 5.231], "PBEsol": [5.271, 5.155, 5.212], "LDA": [5.21, 5.105, 5.181], "HSE06": [5.306, 5.182, 5.206]}, "what_explains_them_in_r²SCAN+rVV10": {"angles_deg": [90.0, 90.0, 98.1], "volume_per_cation_site_A3": 35.08, "density_g_per_cm3": 5.737, "by_element": {"La": {"coordination": 6.7, "bond_A": 2.389, "bader_charge_e": 2.14, "mean_born_charge_e": 4.26, "shift_against_O_pm_per_MV_per_cm": 0.66}, "Zr": {"coordination": 6.5, "bond_A": 2.136, "bader_charge_e": 2.67, "mean_born_charge_e": 5.23, "shift_against_O_pm_per_MV_per_cm": 0.62}, "Al": {"coordination": 5.3, "bond_A": 1.917, "bader_charge_e": 2.59, "mean_born_charge_e": 3.35, "shift_against_O_pm_per_MV_per_cm": 0.57}, "O": {"coordination": 3.2, "bond_A": 2.124, "bader_charge_e": -1.36, "mean_born_charge_e": -2.61}}, "largest_shear_stress_that_the_held_shape_leaves_GPa": 1.6, "vacancies'_and_guest_anions'_sites": [{"what": "anion vacancy", "bonded_sites": ["Al", "Zr", "Zr"], "nearest_dopant_A": 2.0, "nearest_vacancy_A": 2.9}, {"what": "anion vacancy", "bonded_sites": ["Al", "Zr", "Zr"], "nearest_dopant_A": 2.1, "nearest_vacancy_A": 2.9}], "effective_polar_frequency_per_cm": 331, "ions'_part_of_the_permittivity_33": {"linear": 16.0, "between fields of ±1 MV/cm": 16.0}}}}, "changes": {"from": "ZrO2, stress-free", "the polar phase's mean static permittivity": {"r²SCAN+rVV10": 7.9, "r²SCAN": 9.3, "PBEsol": 9.2, "HSE06": 9.6, "methods_agree_on_the_sign": "yes"}, "the polar phase's e33, in C/m²": {"r²SCAN+rVV10": 0.07, "r²SCAN": 0.09, "PBEsol": 0.06, "HSE06": 0.26, "methods_agree_on_the_sign": "yes"}, "the polar phase's d33 with its plane clamped, in pm/V": {"r²SCAN+rVV10": 0.2, "r²SCAN": 0.38, "PBEsol": 0.14, "HSE06": 0.93, "methods_agree_on_the_sign": "yes"}, "the tetragonal phase's mean static permittivity": {"r²SCAN+rVV10": -21.0, "r²SCAN": -28.2, "PBEsol": -22.1, "LDA": -12.5, "HSE06": -24.7, "methods_agree_on_the_sign": "yes"}, "the monoclinic phase's mean static permittivity": {"r²SCAN+rVV10": 0.5, "r²SCAN": 0.8, "PBEsol": 0.7, "LDA": 0.4, "HSE06": 0.6, "methods_agree_on_the_sign": "yes"}}, "r²SCAN+rVV10_structure_of_the_polar_phase": {"cell_A": [[10.552, 0.0, 0.0], [0.0, 10.193, 0.0], [0.0, 0.0, 10.249]], "fractional_positions": {"La": "0.9918 0.0031 0.9955; 0.5016 0.4949 0.4981", "Zr": "0.9864 0.9953 0.4987; 0.0121 0.7559 0.7447; 0.0188 0.7566 0.2535; 0.9862 0.4968 0.9965; 0.9859 0.5000 0.4980; 0.0078 0.2654 0.7516; 0.0162 0.2592 0.2590; 0.7532 0.9954 0.7529; 0.7704 0.9704 0.2390; 0.7345 0.7395 0.9816; 0.7402 0.7633 0.5036; 0.7649 0.4852 0.2433; 0.7448 0.2665 0.9844; 0.7430 0.2691 0.5198; 0.4833 0.9753 0.9814; 0.4863 0.9960 0.5014; 0.5069 0.7418 0.7444; 0.5182 0.7590 0.2435; 0.4900 0.4797 0.0087; 0.5056 0.2525 0.7541; 0.2577 0.9900 0.7489; 0.2670 0.9998 0.2462; 0.2367 0.7476 0.0009; 0.2388 0.7630 0.5004; 0.2647 0.4899 0.7568; 0.2621 0.4947 0.2502; 0.2372 0.2546 0.0085; 0.2318 0.2600 0.5116", "Al": "0.7836 0.5075 0.7390; 0.4721 0.2719 0.2833", "O": "0.8536 0.8611 0.8643; 0.8864 0.8668 0.6232; 0.8720 0.8535 0.3764; 0.8768 0.8467 0.1296; 0.9256 0.6015 0.8253; 0.8197 0.5995 0.5833; 0.9311 0.5919 0.3228; 0.8211 0.5886 0.0761; 0.8495 0.3840 0.8650; 0.8931 0.3684 0.6232; 0.8592 0.3611 0.3768; 0.8989 0.3544 0.1186; 0.8878 0.1332 0.8373; 0.8217 0.1023 0.5841; 0.9127 0.0996 0.3343; 0.7901 0.1122 0.1052; 0.6069 0.8670 0.8623; 0.6383 0.9093 0.6160; 0.6224 0.8978 0.3657; 0.6331 0.8938 0.1092; 0.6808 0.6303 0.8198; 0.5733 0.6857 0.5716; 0.6760 0.6397 0.3349; 0.5737 0.6504 0.0757; 0.5947 0.3619 0.8877; 0.6588 0.3929 0.6512; 0.6142 0.3301 0.3645; 0.6465 0.3850 0.1175; 0.6437 0.1190 0.8763; 0.5766 0.1601 0.5838; 0.3616 0.8540 0.8725; 0.3858 0.8638 0.6248; 0.3668 0.8683 0.3716; 0.3904 0.8492 0.1177; 0.4317 0.5845 0.8316; 0.3192 0.6092 0.5948; 0.4245 0.6001 0.3049; 0.3169 0.5794 0.0693; 0.3561 0.3546 0.8845; 0.3776 0.3493 0.6367; 0.3521 0.3572 0.3776; 0.3989 0.3444 0.1399; 0.4139 0.0910 0.8237; 0.3231 0.0953 0.5763; 0.4483 0.1053 0.3211; 0.3436 0.0934 0.0752; 0.1199 0.8766 0.8638; 0.1359 0.8952 0.6180; 0.1137 0.8948 0.3726; 0.1505 0.8803 0.1304; 0.1725 0.6436 0.8330; 0.0687 0.6631 0.5720; 0.1800 0.6542 0.3326; 0.0693 0.6558 0.0794; 0.1082 0.3826 0.8799; 0.1341 0.3988 0.6289; 0.1105 0.3902 0.3796; 0.1409 0.3926 0.1271; 0.1590 0.1403 0.8482; 0.0710 0.1546 0.5922; 0.1786 0.1484 0.3478; 0.1005 0.1501 0.1161"}}, "notes_on_the_results": {"doubts": ["In every method the polar cell lies 28 to 32% of the way from the pure phase to the tetragonal phase, so its piezoelectric constants can be far from an undistorted one's.", "The polar phase's ions don't respond linearly to fields of ±1 MV/cm in r²SCAN+rVV10, so its linear values may hold only for much smaller ones.", "In every method the tetragonal cell has distorted with the cell's own period, and only 33 to 43% of the Hf and Zr that could have eight bonds keep them. That can halve its permittivity."]}, "run_times": ["one phase's search with PET-MAD, and its r²SCAN+rVV10 relaxations in our DFT code, 6 runs (94 atoms): 683 to 7,075 s each on 8 vCPUs (AMD EPYC).", "r²SCAN+rVV10 relaxations and responses to fields and strains, for 3 phases, in our DFT code (94 atoms): 2,655 s on 16 vCPUs (AMD EPYC).", "the phases relaxed again in r²SCAN, in our DFT code, with steps from PET-MAD (94 atoms): 345 s on 8 vCPUs (AMD EPYC).", "r²SCAN relaxations and responses to fields and strains, for 3 phases, in our DFT code (94 atoms): 1,199 s on 16 vCPUs (AMD EPYC).", "the phases relaxed again in PBEsol, in our DFT code, with steps from PET-MAD (94 atoms): 203 s on 8 vCPUs (AMD EPYC).", "PBEsol relaxations and responses to fields and strains, for 3 phases, in our DFT code (94 atoms): 853 s on 16 vCPUs (AMD EPYC).", "the phases relaxed again in LDA, in our DFT code, with steps from PET-MAD (94 atoms): 294 s on 8 vCPUs (AMD EPYC).", "LDA relaxations and responses to fields and strains, for 2 phases, in our DFT code (94 atoms): 805 s on 16 vCPUs (Intel Xeon).", "HSE06 relaxations and responses to fields and strains, for 3 phases, in our DFT code (94 atoms): 375 s on one H200."]}